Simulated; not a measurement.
{"formula": "Cd5TeS4", "space_group": "I-4m2", "property": "lattice thermal conductivity", "of": {"temperature_K": 600}, "method": {"name": "the phonons' Boltzmann equation with three-phonon, four-phonon and isotope scattering, and wave-like tunnelling between branches, on forces from r²SCAN+rVV10", "program": "The DFT code, phono3py 4.13 and FourPhonon 1.3, with our own scripts for the force constants", "known_error": "In our tests near 300 K, some in PBEsol, crystals that were too anharmonic for this method or had imaginary modes came out at 0.3 to 4 times the measured value."}, "notes": ["Te and S are ordered here on sites with like surroundings, over which a real sample may mix them at random. The conductivity is the ordered model's. Scattering by disorder is left out, so the disordered alloy's may be several times lower, above all where it mixes unlike masses.", "An element's sites are numbered in the order in which the structure lists them.", "Wavevectors q are in the reciprocal axes of the conventional cell.", "The values leave out spin–orbit coupling.", "The remaining notes are on the crystal's structure and ground state.", "Without spin–orbit coupling, a narrow gap in r²SCAN+rVV10 of a compound of Sb, Te, Hg or Tl can be too wide as well as too narrow.", "With spin–orbit coupling a gap in r²SCAN+rVV10 is usually too narrow, so it needn't be nearer the real one than the gap without."], "caution": "Some of these results are doubtful; see the notes after them.", "structure": {"cell": {"a": 4.256, "c": 29.538}, "sites": [["Cd", "2a", 0, 0, 0], ["Cd", "4e", 0, 0, 0.1896], ["Cd", "4e", 0, 0, 0.4056], ["Te", "2c", 0, 0.5, 0.25], ["S", "4f", 0, 0.5, 0.0472], ["S", "4f", 0, 0.5, 0.6418]], "relaxed_in": "r²SCAN+rVV10", "starting_structure": "a calculated one from the Materials Project"}, "values": {"conductivity_W_per_m_K": null}, "ground_state": {"method": "r²SCAN+rVV10", "program": "dft", "energy_above_hull_meV_per_atom": 23, "magnetic_order": "none"}, "notes_on_the_results": {"notes": ["The conductivity isn't settled, since in displacements as large as thermal motion's at 600 K the cubic forces are 33.6% of the harmonic ones, and we trust force constants of the lattice at rest only up to 30%. Its phonons' widths are on average 4.3% of their frequencies. The fitted force constants give no imaginary phonon.", "The solution itself came to 1.39 W/(m K), as a mean over directions. That and the figures below may be far off, and count as no values. In our tests, crystals that were too anharmonic mostly came out at 0.4 to 0.9 times their measured conductivities, but CuI at 4 times. The force constants were fitted to the forces in 128 randomly displaced supercells, with Born charges found by perturbation theory with r²SCAN.", "By direction, the solution came to 1.55 W/(m K) in the plane of a and b, and 1.07 along c.", "The heat capacity is 1.52 MJ/(m³ K). In displacements as large as classical thermal motion's, the cubic forces are 34% of the harmonic ones. The strongest bonds set that figure, which says little of a loosely held atom. Over all the modes, most of which carry little heat, the phonons' widths are on average 4.3% of their frequencies, and would be 2.0% without four-phonon scattering. Four-phonon collisions make 40% of the scattering of those that carry the heat.", "Half of the heat is carried by phonons below 35 cm⁻¹, and nine tenths below 99, in a spectrum that reaches 294 and whose widest gap runs from 177 to 230. Half is carried by free paths of over 9.7 nm, in modes that hold 2.0% of the heat capacity. Half is carried by phonons that are faster than 1.7 km/s, and half by those that live longer than 6.4 ps. These medians follow whichever modes still carry the heat, so more scattering can raise them.", "By frequency, in steps of 20 cm⁻¹ from zero, the shares of the heat are 25, 30, 19, 10, 6 and 5%, with 5% above 120. By branch, counted from the lowest at each wavevector, the first 6 carry 22, 18, 9, 5, 4 and 3%, and the other 24 together 38%.", "These are the 8 modes with the largest shares of the heat on this mesh of 1,014 wavevectors, each with its number of equivalent wavevectors, its frequency, speed and lifetime, and their joint share: branch 3 at q = (0, 0, 1/3), ×2, 13 cm⁻¹, 3.6 km/s, 120 ps, 4.0%; branch 1 at q = (1/13, 0, 1/3), ×8, 10 cm⁻¹, 1.7 km/s, 71 ps, 3.6%; branch 2 at q = (1/13, 0, 0), ×4, 13 cm⁻¹, 2.2 km/s, 68 ps, 3.5%; branch 1 at q = (0, 0, 1/3), ×2, 7 cm⁻¹, 1.9 km/s, 200 ps, 2.1%; branch 2 at q = (0, 0, 1/3), ×2, 7 cm⁻¹, 1.9 km/s, 200 ps, 2.1%; branch 2 at q = (1/13, 0, 1/3), ×8, 11 cm⁻¹, 1.5 km/s, 52 ps, 2.0%; branch 2 at q = (1/13, 1/13, 1/3), ×8, 21 cm⁻¹, 2.0 km/s, 28 ps, 1.7%; branch 1 at q = (2/13, 1/13, 1/3), ×16, 22 cm⁻¹, 1.8 km/s, 21 ps, 1.5%. The modes nearest Γ also stand for the longer waves that the mesh misses, so their shares, and those of the lowest frequencies, depend on the mesh. The four-phonon rates are sampled at random, so the lifetime and share of a mode that is scattered mostly that way can be far off.", "It would be 104% higher without four-phonon scattering, 1% higher with one isotope of each element, and 2% lower by relaxation times, which treat every collision as resisting the flow. The rise without four-phonon scattering is more than those collisions' share suggests, partly since it rests on modes with little other scattering, which are sampled coarsely. Tunnelling between modes gives 11% of it, or 0.15 W/(m K), which is left out of the shares of the heat above. Our own correction for the longest sound waves, which phono3py's mesh samples poorly, gives 7% of the conductivity. In grains of 100 nm, whose walls scatter every phonon, it is 1.11 W/(m K), or 80% as much. Of the heat in those grains, tunnelling aside, half is carried below 45 cm⁻¹ and nine tenths below 106, and the lowest three branches carry 38%. With the bulk crystal's tunnelling, the conductivity within such a grain is 1.30 W/(m K) along a, 1.30 along b and 0.72 along c. Tunnelling isn't calculated again for the mean values without four-phonon scattering, with one isotope of each element and in grains, but is held at 0.15 W/(m K).", "By the fitted force constants, the lowest optical mode at Γ is 28 cm⁻¹, moving the atoms mostly perpendicular to c, with 68% of its kinetic energy on Cd (56% on Cd2) and 24% on Te; and the lowest mode of the waves that double the cell, at the zone-boundary point q = (0, 0, 1), is 19 cm⁻¹, moving the atoms mostly perpendicular to c, with 67% of its kinetic energy on Cd (29% on Cd2 and 24% on Cd3), 22% on Te and 11% on S. Under 40 cm⁻¹ the fit can be off by tens of cm⁻¹, and can hide a weak instability.", "At 600 K its phonons are strongly damped. Heat then also shifts their frequencies, which is left out, and can change the value by a third or more.", "Its harmonic spectrum, by frozen waves, leaves it unsettled whether any mode is imaginary.", "The remaining notes are on the crystal's structure and ground state.", "Learned potentials relaxed some other structures of this formula and put them higher, and DFT didn't calculate them, so one may still be lower."]}, "run_times": {"this_property": ["Drawing of randomly displaced supercells: 1 s on 4 vCPUs (AMD EPYC).", "r²SCAN+rVV10 single point, 132 runs: from 9 s (40 atoms, 4 k-points) to 44 s (50 atoms, 18 k-points) on 16 vCPUs, summing to 38 min.", "r²SCAN DFPT permittivity and Born charges with their ground state (10 atoms, 100 k-points, 675-point k-mesh for the density and further k-points of its own for the field's response): 73 s on 16 vCPUs (AMD EPYC).", "phono3py and FourPhonon, phonon Boltzmann transport with three-phonon scattering and randomly sampled four-phonon processes, after a fit of force constants to given forces (10 atoms, 1,014 three-phonon q-points): 6.2 min on 16 vCPUs (AMD EPYC).", "Together these used 12 vCPU-hours."]}}